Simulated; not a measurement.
{"material": "amorphous As₁₅Ge₁₀Se₆₉S₆", "family": "selector and phase-change alloys", "design": {"base": "Se", "second": "As", "second_percent": 15, "third": "Ge", "third_percent": 10, "fourth": "S", "fourth_percent": 6}, "nominal_atomic_percent": {"As": 15.0, "Ge": 10.0, "S": 6.0, "Se": 69.0}, "method": "One cell of this glass, which learned potentials quenched from the melt and DFT then relaxed. One cell's values scatter about the glass's. The melts were cooled under a load, which was chosen to bring six trial glasses near their measured densities. So fast a quench leaves more disorder than a real glass has, and the composition may really crystallise or unmix. VASP then calculated the cells in r²SCAN+rVV10 at one k-point, without spin. A cell counts as relaxed if no force is over 0.15 eV/Å. A learned potential proposes how the ions follow a strain or a field, and directions in which it slides are pinned. That can leave one cell's modulus a fifth too high. The moduli are Voigt's averages, an upper bound. Neighbours are counted within 0.4 Å of the sum of their covalent radii but not across four-membered rings, and their means are over the atoms. The mean bond length averages each kind of bond's median. The formation energy is from the elements' crystals and molecules, whose runs had their own cutoff and k-meshes, with no correction. The electrons' responses are plain r²SCAN's. The spectrum is of independent electrons on a finer mesh, with the empty bands raised by HSE06's shift. Tauc's line is fitted where α is 100,000 to 400,000 per cm. The index is at 1550 nm, from that spectrum alone. The index leaves out the defects' absorption, below the Tauc gap or under 0.25 eV in r²SCAN. A nearly gapless cell's index can be a fifth from the others'.", "check_against_measurements": {"summary": "Against measurements on chalcogenide films and glasses, this method's mean error, and its root-mean-square error in a change, were: density 3% low and 4% (32 cases, and 1 with no value); Young's modulus 14% low and 20% (32 cases); index 7% high and 11% (18 cases); dielectric constant κ 4% high and 24% (8 cases, and 2 with no value); Tauc gap 22% low and 29% (27 cases). Over amorphous materials of all sorts, they were 1% high and 2% for 50 bond lengths, and 1% high and 13% for 53 coordination numbers. Between like materials the Tauc gap did no better than predicting no change. There were too few cases to judge dielectric constant κ. No formation energy or thermal conductivity was compared.", "properties": {"density": {"bar": "met", "least_change_taken_as_resolved": "10%"}, "Young's modulus": {"bar": "missed, with an error in a change of 20%, against a bar of 13% and 44% for predicting no change", "least_change_taken_as_resolved": "22%"}, "refractive index": {"bar": "missed, with an error in a change of 11%, against a bar of 3.5% and 22% for predicting no change", "least_change_taken_as_resolved": "13%"}, "mean bond length": {"bar": "missed, with an error in a change of 2.7% among films, against a bar of 2% and 22% for predicting no change", "least_change_taken_as_resolved": "4%"}, "mean coordination number": {"bar": "missed, with an error in a change of 13% (15% among films), against a bar of 10% and 69% for predicting no change", "least_change_taken_as_resolved": "17%"}}, "failed": {"Tauc gap, between like materials": "an error in a change of 29%, against a bar of 9% and 24% for predicting no change"}}, "atoms_in_the_cell": {"As": 16, "Ge": 10, "S": 6, "Se": 71}, "density_g_per_cm3": 4.12, "youngs_modulus_gpa": 11.729, "mean_coordination": 2.35, "mean_bond_length_angstrom": 2.376, "formation_energy_ev_per_atom": -0.062, "static_dielectric_constant": 7.851, "refractive_index": 2.507, "tauc_gap_ev": 1.833, "bulk_modulus_gpa": 11.482, "shear_modulus_gpa": 4.41, "electronic_dielectric_constant": 6.256, "hse06_gap_between_levels_at_gamma_ev": 1.83, "failures": [], "structure_from_the_learned_potential": {"cubic_cell_side_angstrom": 14.545, "positions_angstrom": {"As": [[10.548, 12.812, 3.139], [10.906, 2.49, 7.019], [7.336, 3.654, 11.204], [12.285, 7.973, 4.554], [8.076, 7.775, 0.832], [8.27, 1.554, 13.778], [1.309, 9.796, 4.316], [6.791, 13.273, 12.006], [5.583, 2.696, 8.267], [13.169, 13.135, 5.29], [11.1, 4.237, 1.605], [4.652, 7.508, 10.502], [6.814, 11.063, 8.72], [9.975, 9.407, 9.421], [2.495, 3.001, 2.125], [3.065, 14.466, 8.436]], "Ge": [[13.139, 1.168, 8.888], [1.006, 13.433, 12.986], [2.227, 10.717, 13.547], [3.985, 8.455, 5.006], [1.879, 12.659, 6.171], [8.462, 12.949, 0.497], [4.699, 10.649, 11.26], [3.153, 4.848, 8.845], [12.088, 7.04, 8.214], [12.651, 8.054, 0.806]], "S": [[1.224, 11.562, 11.736], [4.667, 6.443, 8.508], [2.82, 8.578, 3.103], [4.221, 9.775, 13.258], [7.649, 2.619, 9.23], [3.287, 12.268, 7.858]], "Se": [[12.37, 13.292, 11.398], [13.911, 6.026, 0.499], [2.427, 11.955, 4.002], [6.34, 9.166, 1.705], [12.768, 11.825, 3.333], [2.668, 3.785, 6.766], [14.107, 6.458, 7.021], [0.034, 2.86, 9.717], [6.5, 12.062, 14.13], [10.794, 1.329, 9.143], [4.47, 12.995, 11.27], [9.618, 14.13, 13.339], [14.373, 11.587, 6.704], [9.828, 11.279, 1.446], [2.14, 0.767, 12.021], [6.738, 3.132, 5.474], [9.659, 11.631, 5.042], [7.002, 10.213, 10.97], [9.707, 1.036, 5.475], [7.796, 5.82, 2.312], [7.807, 14.531, 2.174], [0.437, 2.389, 11.969], [12.018, 6.288, 10.467], [14.364, 0.465, 2.195], [12.509, 9.621, 12.035], [9.45, 2.923, 12.152], [11.112, 8.689, 13.657], [13.215, 1.844, 6.606], [6.82, 7.232, 13.422], [2.636, 4.975, 0.74], [1.39, 5.858, 10.058], [12.498, 1.37, 3.304], [13.321, 13.955, 13.514], [2.259, 9.092, 6.458], [4.825, 5.438, 1.36], [13.186, 5.79, 4.964], [10.034, 7.717, 5.515], [11.07, 7.669, 2.514], [13.659, 7.72, 11.308], [2.758, 5.374, 5.049], [8.284, 9.504, 7.688], [10.235, 6.03, 7.1], [8.39, 12.885, 8.879], [14.242, 9.746, 1.268], [1.879, 0.462, 6.338], [12.238, 4.727, 14.08], [7.991, 5.802, 10.244], [2.212, 12.649, 0.353], [8.815, 6.931, 12.074], [2.902, 6.39, 11.76], [1.294, 8.735, 14.383], [11.997, 9.405, 8.131], [6.2, 1.005, 12.622], [5.661, 10.138, 5.165], [4.069, 3.076, 10.149], [5.694, 14.082, 4.982], [7.256, 9.002, 3.922], [10.027, 11.738, 10.125], [10.951, 1.803, 1.579], [8.735, 2.845, 4.278], [4.946, 6.293, 5.042], [5.049, 1.769, 4.574], [5.852, 13.309, 2.776], [4.025, 1.916, 0.594], [5.856, 3.17, 1.202], [3.486, 9.439, 9.649], [11.034, 12.862, 6.509], [13.834, 13.525, 9.615], [5.428, 0.309, 8.044], [0.578, 2.252, 0.878], [8.927, 4.588, 0.632]]}}, "structure_relaxed_by_dft": {"cubic_cell_side_angstrom": 14.601, "positions_angstrom": {"As": [[10.645, 12.83, 3.175], [10.824, 2.466, 6.996], [7.337, 3.679, 11.143], [12.467, 7.772, 4.429], [8.132, 7.65, 0.833], [8.202, 1.56, 13.795], [1.423, 9.768, 4.473], [6.817, 13.27, 12.085], [5.524, 2.742, 8.222], [13.249, 13.106, 5.453], [11.099, 4.162, 1.559], [4.769, 7.471, 10.584], [6.793, 11.016, 8.801], [10.065, 9.523, 9.531], [2.352, 3.121, 2.021], [3.115, 14.521, 8.534]], "Ge": [[13.182, 1.211, 8.841], [0.952, 13.423, 13.013], [2.196, 10.726, 13.678], [4.154, 8.416, 5.109], [1.925, 12.661, 6.258], [8.573, 12.984, 0.488], [4.686, 10.643, 11.408], [3.031, 4.85, 9.025], [12.293, 7.28, 8.287], [12.667, 7.952, 0.676]], "S": [[1.214, 11.515, 11.814], [4.571, 6.422, 8.599], [2.925, 8.532, 3.247], [4.239, 9.841, 13.453], [7.648, 2.779, 9.087], [3.322, 12.312, 7.972]], "Se": [[12.476, 13.348, 11.27], [13.863, 5.948, 0.097], [2.574, 11.918, 4.122], [6.598, 9.247, 1.741], [12.926, 11.964, 3.384], [2.499, 3.858, 6.905], [14.263, 6.814, 6.944], [14.579, 2.895, 9.776], [6.601, 12.048, 14.232], [10.831, 1.275, 9.133], [4.487, 12.992, 11.338], [9.597, 14.228, 13.327], [14.517, 11.461, 6.718], [10.084, 11.365, 1.356], [2.076, 0.691, 12.029], [6.762, 3.144, 5.444], [9.811, 11.522, 5.036], [6.993, 10.208, 11.074], [9.706, 0.979, 5.422], [7.727, 5.737, 2.349], [7.929, 14.539, 2.192], [0.35, 2.294, 12.008], [12.487, 6.588, 10.57], [14.38, 0.525, 2.118], [12.502, 9.918, 12.181], [9.396, 2.941, 12.156], [11.134, 8.659, 13.583], [13.183, 1.993, 6.594], [6.789, 7.21, 13.499], [2.383, 5.259, 0.826], [1.493, 5.82, 10.561], [12.529, 1.406, 3.283], [13.314, 14.013, 13.438], [2.461, 9.134, 6.599], [4.593, 5.734, 1.291], [13.328, 5.633, 5.144], [10.263, 7.695, 5.552], [11.141, 7.466, 2.433], [13.95, 8.26, 11.264], [2.722, 5.425, 5.178], [8.365, 9.524, 7.807], [10.471, 6.131, 7.259], [8.324, 12.894, 8.925], [14.252, 9.576, 1.378], [1.771, 0.403, 6.503], [12.014, 4.715, 13.984], [8.044, 5.833, 10.262], [2.081, 12.69, 0.388], [8.779, 6.988, 12.117], [3.262, 6.241, 12.03], [1.409, 8.734, 0.05], [12.03, 9.623, 8.148], [6.162, 0.952, 12.624], [5.871, 10.07, 5.191], [4.057, 2.996, 10.145], [5.545, 14.255, 4.796], [7.478, 8.926, 3.955], [9.963, 11.872, 10.247], [10.972, 1.724, 1.548], [8.753, 2.803, 4.241], [4.972, 6.186, 5.169], [5.029, 1.942, 4.43], [5.79, 13.538, 2.593], [3.888, 2.208, 0.382], [5.68, 3.511, 1.006], [3.438, 9.373, 9.867], [11.032, 12.851, 6.526], [13.982, 13.646, 9.522], [5.419, 0.343, 7.969], [0.452, 2.319, 0.772], [8.869, 4.526, 0.679]]}}, "run_times": ["melt and quench on a learned NEP in LAMMPS, and an anneal on PET-MAD-S 1.6, 6 runs (97 to 103 atoms): 954 to 1,447 s each on 4 vCPUs (AMD EPYC).", "r²SCAN+rVV10 relaxation in VASP, 6 runs (97 to 103 atoms): 759 to 1,291 s each on 16 vCPUs (AMD EPYC, Intel Xeon).", "r²SCAN response to a field in VASP, 4 runs (97 to 103 atoms): 955 to 3,091 s each on 16 vCPUs (AMD EPYC, Intel Xeon).", "r²SCAN+rVV10 force constants in VASP, 4 runs (97 to 103 atoms): 442 to 814 s each on 16 vCPUs (AMD EPYC).", "r²SCAN+rVV10 elastic constants in VASP, with no result: 1,073 s on 16 vCPUs (AMD EPYC).", "HSE06 levels in VASP, 4 runs (97 to 103 atoms): 164 to 250 s each on 16 vCPUs (AMD EPYC).", "r²SCAN optical spectrum in VASP, 4 runs (97 to 103 atoms): 515 to 893 s each on 16 vCPUs (AMD EPYC, Intel Xeon).", "r²SCAN+rVV10 elastic constants in VASP, 5 runs (97 to 103 atoms): 968 to 1,374 s each on 16 vCPUs (AMD EPYC, Intel Xeon)."]}